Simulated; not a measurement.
{"formula": "NaAlGe", "space_group": "P4/nmm", "property": "the elastic constants, and the bulk, shear and Young's moduli, in a hybrid", "method": {"name": "small strains in a hybrid, starting from the crystal as relaxed in B3LYP", "program": "dft", "run_in": "B3LYP", "as_run": ["The DFT code strained the relaxed crystal in B3LYP. Its stresses are corrected for a coarse k-mesh by runs of r²SCAN. r²SCAN has next to no gap there, so a second coarse mesh checks that correction. With unscreened exchange a metal's shear constants may be further off."], "in_general": "The crystal is strained slightly along each independent direction, in the hybrid that relaxed it and its own magnetic order. Each cell's atoms are relaxed on a coarse k-mesh, and r²SCAN's change of stress on a fine one corrects for that, except in a magnetic or correlated insulator, or where a strain nearly closes r²SCAN's gap. The moduli are Hill's means at 0 K. The DFT code relaxes the crystal and each strained cell's atoms, and gives the stresses. Our own scripts combine them and fit the constants.", "caveats": ["Those differ slightly, which adds to the error of any difference between the runs, and can by itself fail a check."]}, "caution": "Some of these results are doubtful; see the notes after them.", "values": {"bulk_modulus_in_GPa": 37, "shear_modulus_in_GPa": 19, "Young's_modulus_in_GPa": 50}, "structure": {"origin_choice": 2, "cell": {"a": 4.206, "c": 7.417}, "sites": [["Na", "2c", 0.25, 0.25, 0.3651], ["Al", "2a", 0.75, 0.25, 0], ["Ge", "2c", 0.25, 0.25, 0.7885]], "relaxed_in": "B3LYP", "starting_structure": "a measured one from the Crystallography Open Database"}, "notes_on_the_results": {"notes": ["The DFT code strained the relaxed crystal in B3LYP. Its stresses are corrected for a coarse k-mesh by runs of r²SCAN. r²SCAN has next to no gap there, so a second coarse mesh checks that correction. With unscreened exchange a metal's shear constants may be further off.", "Elastic constants in GPa (atoms relaxed under strains of about 2%, x along a and y in the plane of a and b): C₁₁ = 94.8, C₁₂ = 11.9, C₁₃ = 15.8, C₃₃ = 62.9, C₄₄ = 13.7, C₆₆ = 11.6.", "A polycrystal, by Hill's mean: bulk modulus 37.2 GPa, shear modulus 19.4 GPa, Young's modulus 49.6 GPa, Poisson's ratio 0.28.", "With 128 k-points on the coarse mesh in place of 108, the bulk and shear moduli are 36.7 and 19.1 GPa, and single strains' stiffnesses move by up to 4%.", "Held at B3LYP's lattice and not its own, and with its atoms relaxed, r²SCAN gives a bulk modulus of 35.0 GPa and a shear modulus of 23.1 GPa."], "on_the_method": {"caveats": ["With 128 k-points on the coarse mesh in place of 108, the bulk and shear moduli are 36.7 and 19.1 GPa, and single strains' stiffnesses move by up to 4%."]}}, "run_times": {"this_calculation": ["r²SCAN relaxation in a fixed cell for the elastic constants, 5 runs (6 atoms, 2,304 k-points): from 17 s to 1.9 min (both of those: 4 steps) on 16 vCPUs, summing to 5.0 min.", "B3LYP relaxation in a fixed cell for the elastic constants (6 atoms, 108 k-points, 6 steps): 46 s on 16 vCPUs (Intel Xeon).", "B3LYP relaxation in a fixed cell for the elastic constants, 3 runs (6 atoms, 108 k-points): from 54 s (3 steps) to 2.3 min (5 steps) on 16 vCPUs (AMD EPYC), summing to 4.2 min.", "r²SCAN single point for the elastic constants, 8 runs (6 atoms): from 6 s to 10 s (both of those: 128 k-points) on 4 vCPUs (AMD EPYC), summing to 65 s.", "r²SCAN single point for the elastic constants, 4 runs (6 atoms, 2,304 k-points): 6 to 18 s each on 16 vCPUs, summing to 46 s.", "B3LYP single point for the elastic constants (6 atoms, 128 k-points): 21 s on 16 vCPUs (Intel Xeon).", "B3LYP single point for the elastic constants, 3 runs (6 atoms, 128 k-points): 30 to 35 s each on 16 vCPUs (AMD EPYC), summing to 97 s.", "Together these used 3.5 vCPU-hours."]}}